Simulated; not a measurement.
{"formula": "CaPb2(BO3)2", "space_group": "C2/m", "property": "band gap", "method": {"name": "HSE06, without phonons or spin–orbit coupling, but for the values that name the coupling", "program": "dft", "known_error": "In our tests on 56 compounds of Tl, Pb or Bi, HSE06 without spin–orbit coupling missed the measured gap by 0.5 eV on average, and was usually too wide."}, "notes": ["HSE06's band edges were sought on its k-mesh, at points where the ground state's bands lie at or near their edges, and where its own levels pointed to a narrower gap. So a place that symmetry doesn't fix is usually taken from those bands, and is only rough.", "The change that spin–orbit coupling makes to the gap is from HSE06 made self-consistent with it.", "In our tests on 16 gaps under 4 eV, HSE06 with the coupling was 0.2 eV narrower than measured on average, and it can be 1 eV narrower in an ionic crystal.", "Coordinates of k are in the reciprocal axes of the conventional cell."], "values": {"band_gap_eV": 3.36, "gap_type": "indirect", "valence_top_at": "near k = (0.18, 0.56, −0.35)", "conduction_bottom_at": "zone-boundary point k = (1, 0, 0)", "least_direct_gap_eV": 3.7, "least_direct_gap_at": "zone-boundary point k = (1, 0, 0)", "band_gap_with_spin_orbit_eV": 3.08, "least_direct_gap_with_spin_orbit_eV": 3.42}, "structure": {"cell": {"a": 9.467, "b": 5.386, "c": 6.829, "beta": 123.72}, "sites": [["Ca", "2a", 0, 0, 0], ["Pb", "4i", 0.2076, 0, 0.6611], ["B", "4i", 0.4575, 0, 0.2573], ["O", "4i", 0.2942, 0, 0.1921], ["O", "8j", 0.0478, 0.2815, 0.2876]], "relaxed_in": "r²SCAN", "starting_structure": "a calculated one from the Alexandria database"}, "ground_state": {"method": "r²SCAN", "program": "dft", "energy_above_hull_meV_per_atom": 34, "band_gap_eV": 2.7, "band_gap_with_spin_orbit_eV": 2.42, "magnetic_order": "none"}, "run_times": {"this_property": ["HSE06 single point with band energies, 2 runs (11 atoms): 8 s (3×3×3 k-mesh, bands at 3 k-points) and 10 s (75 k-points, bands at 6 k-points) on 16 vCPUs (AMD EPYC).", "HSE06+SOC single point with band energies (11 atoms, 3×3×3 k-mesh, bands at 3 k-points): 71 s on 16 vCPUs (Intel Xeon).", "Together these used 24 vCPU-minutes."]}}